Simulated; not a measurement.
{"film": "HfSi", "face": "HfSi(210)", "precursor": "Hf(N(CH3)2)3Cp", "co_reactants": ["SiH4", "H2"], "abbreviations": {"CpH": "cyclopentadiene, C5H6", "Cp": "cyclopentadienyl, C5H5"}, "about": "A calculated cycle of thermal atomic layer deposition (ALD), in growth on one face of the film itself, so it says nothing of nucleation on another material. Its values are calculated, and use a measurement only where they say so. The precursor and the process may never have been tried, and volatility wasn't calculated. * marks an adsorbed species, (g) a gas and (s) a solid. Formulas show which atoms are joined, and no multiple bonds.", "caveat": "In rev-vdW-DF2's tests of this slab with Cl, CO and an adatom, a finer k-mesh than the energies' moved an energy of adsorption by up to 0.004 eV (0.2%), a wider cell (where the site was the same) by 0.009 eV (0.5%), and more held layers by 0.07 eV (4.1%), where the percentages are of those energies' mean size.", "series": ["Thermal ALD on HfSi(210) with SiH4 and then H2, in which the metal's precursor changes", "Thermal ALD on HfSi(210) from Hf(N(CH3)2)3Cp, in which the co-reactant changes", "Thermal ALD from Hf(N(CH3)2)3Cp and SiH4 and then H2, in which the film or its face changes"], "conditions": "Hf(N(CH3)2)3Cp at 10 Pa for 2 s, then SiH4 at 100 Pa for 10 s, then H2 at 100 Pa for 10 s, each followed by 5 s in vacuum.", "method": {"slab": "The slab was cut from the crystal at rev-vdW-DF2's lattice (a = 6.878, b = 3.778, c = 5.234 Å), and is 6.0 Å thick, with its lowest 42% of atoms held and Si outermost. In rev-vdW-DF2 it had the lowest surface energy of 39 endings of 9 low-index faces that aren't polar, each in its smallest cell, at chemical potentials midway between those of the film's equilibria with its two neighbouring solids.", "dft": "Plane-wave PAW DFT in our DFT code. Each adsorbed fragment and each step was calculated alone on a slab about 11 to 14 Å wide. Learned potentials proposed poses and paths, and rev-vdW-DF2 gave the structures and the adsorbates' harmonic vibrations. r²SCAN+rVV10, optB88-vdW and RPBE are single points on those. optB88-vdW is close kin to rev-vdW-DF2, so their agreement shows little. RPBE has no dispersion, and can leave a molecule unbound on those structures, which acts as a false barrier to its landing, so its kinetics means little for bulky precursors.", "network": "The steps were listed by rule: the loss of each ligand, the scissions of small fragments, chosen transfers of H and of ligands, and the ways to volatile products. A step outside that list may be faster. A metal complex or silane that any of our cycles doses is taken only in the pose in which it lands, even where a step makes it on the face. Some have a form that is lower by 0.2 to about 2 eV, so such a step can be far too slow. A larger ligand breaks down only by the one or two routes that a rough search with the learned potential PET-MAD found easiest, and takes H in one order. That choice matters: for one Ru precursor, adding other cycles' carbon fragments cut the growth 7 to 600 times, and the precursor's own deposition thousands of times.", "rates": "Harmonic transition-state theory, on the adsorbates' own modes less a saddle's lowest, with those under 50 cm⁻¹ raised to that, and ideal gases with their full entropy. There's no tunnelling, and equivalent paths count once. Diffusion and a molecule's landing in its adsorbed state are assumed to have no barrier. An atom joins or leaves a solid, with no barrier, as a bare adatom. On a flat face a lone one usually lies well above the solid, so the last ligand may leave more easily at a real step or island. A metal atom can also do so with one of the face's O, as at a kink, and in a further run with one halogen. Either can give etching, which may or may not be real. Where DFT's layers of a compound film's own elements, or of Al or Zn, gather into islands, atoms also pass straight between those and the solids, which can speed etching as well as growth, though a step's values are a lone adatom's. Other atoms first have to leave theirs.", "simulation": "Our own mean-field rate equations, with 15 sites a nm² and nothing fitted to measurements, ran from the clean face for up to 100 cycles. Residues can go on building up for thousands, so even a growth that isn't marked as still changing may later fall, or stop. By-products never return, one with a metal, Si or B but no C or H leaves no faster than its vapour pressure in that functional allows (where it isn't also a reactant, and the calculated solids and 100 Pa of O2 can make it up; RPBE's is often many powers of ten above the others', and can give false etching), and the face keeps its structure. In a cycle, residues stay on top and block the face, and a solid that their chemical potentials favour is only noted. The precursor was also run by itself, on the steps that all its cycles on this face share, and once more with its metal's carbides, nitrides, oxides and phosphides free to grow and one atomic layer of the film within reach. Any carbon of its own can also become graphite, with no barrier, in a third such run, and in no other. In those three its own O, and its N except on a nitride, are crowded as its other fragments are. No other solid has a surface of its own, so the model can miss the growth of an oxide that ends a real window. The cycles ended sooner only where they repeated exactly, or were very slow to integrate. Any others are marked as still changing if their deposit varied by over 5% plus 0.005 atoms a nm² in the last 30, unless they swing. A swing's mean can depend on the time steps. The metal and each calculated compound of the film's two elements can grow, with no barrier to nucleation or to mixing, though a bare metal atom reaches a compound only through its pure solid, and one atomic layer of the earlier film can react in each cycle, or in the whole of a reactant's run by itself. Many windows rest on that depth. Si or B that nothing takes up stays adsorbed, so its dose limits itself by assumption. Bare foreign adatoms that are under 1e-20 a site name no solid, unless the face also holds islands of them, or bare carbon chains.", "crowding": "A fragment's binding weakens as in DFT's layers of it, or of one with the same two or more atoms other than H, and steeply beyond the densest, which a small cell can make too sharp for a large ligand. Any other, and NH3, is raised by the layer's spreading pressure times its van der Waals footprint, and if it's volatile by at most its binding. Any attraction in DFT's layers is left out, unless single atoms gather into islands. A gas with a calculated vapour pressure counts as volatile above 1e-4 Pa, a sharp switch that can itself start or stop the growth. Only this cycle's own layers lend their curves, so another cycle on this face may crowd the same fragment differently. A molecule that may lie on top of the layer takes almost no room, so one that evaporates slowly can pile up past a layer. A metal complex's saddle is raised as its reactants are, and any other by the mean of its two sides. There are no hydrogen bonds between unlike species, so NH3 and H2O are hindered too much. In 5678 of our rev-vdW-DF2 calculations of a fragment or a saddle in a layer of another, made after this rule was chosen, the mean rise was 0.52 eV, and 0.80 eV by this rule, whose mean error was 0.50 eV (77% of the rises' mean size). 40% of those layers were of O, CO, Cl or F, and 75% on pure metals. A full layer can jam, since a step's products need their whole size in it, which can give a false lack of growth. Growth can be very sensitive to those sizes: making one residue 7% smaller cut one cycle's a hundredfold, and giving fragments that differ only in H their own sizes, in place of one, moved some onsets by over 200 K, in several functionals alike. The model also assumes that H crowds only H, that bare metal atoms crowd only each other, that a co-reactant's own O, N, halogen, Si, B, Al or Zn species crowd only each other (but for O beside a halide or oxide precursor), and that all the rest crowd each other. In DFT's layers those groups do crowd each other. The assumption stands in for a real layer's defects and for reactions on top of it, so the groups' amounts can add up to more than a real face holds. One further run has a single group. Where a layer was calculated in two cells, and its lone fragment binds more strongly in the wider one than in the narrower, that gain is left out, as is any smaller repulsion."}, "checks_against_measurements": ["This model missed our pass mark against published processes (70% of each outcome right, and temperatures within 50 K, better than guessing their median and 75% in order). So did an earlier version, whose cases guided its changes. It ran at its own doses, on flat faces, and is fitted to no case, but wasn't built blind to any. Growth counted, self-limited or not, at any temperature that the paper tried, unless one foreign solid stayed favoured. The figures are rev-vdW-DF2's. Its new cases are too few for a pass. Of 6 processes that grew the metal, it grew it in 3, but all of those are just old cases with one more dose. In 6 that grew an oxide or a nitride, it grew no metal, but nothing else either. For 7 precursors, its temperatures of decomposition were a mean 219 K from the published ones (42% of the absolute temperature; +162 K with its sign), or 120 K (23%; +40 K) if their carbon can become graphite, against 85 K for guessing their median. Many of the published ones are only upper bounds, and one is disputed. On the old cases, which are no test of the changes, it grew the metal in 19 of the 24 that did (RPBE in 4, and rev-vdW-DF2 in 2 if every adsorbate crowds every other), and wrongly in 3 of the 11 that didn't. It was off by 78 K (16%; +58 K) in 18 lowest reported temperatures of growth, against 47 K for guessing, and by 267 K (50%; +255 K) in 8 of decomposition, or 126 K (24%; +37 K) with graphite, against 86 K. Temperatures outside 50 to 650 °C count as those ends, and without graphite 9 of the 15 precursors didn't decompose below 650 °C. Most of the processes that grew the metal burn the ligands of Ru, Rh or Ir, and none confirms the model's growth from a chloride, or of a silicide or an aluminide.", "The model also missed our pass mark on published processes for Co, Cu, Ni, Pt, W and four nitrides, with no silicide or aluminide among them. They were listed beforehand, but the model was then changed after runs on closely related cycles, and a few weren't calculated. In rev-vdW-DF2 it grew the metal in 13 of 15 that did (7 if every adsorbate crowds every other, and 4 in RPBE), though two of those were only a Cu precursor's own decomposition. The count stayed at 13 until more of nitrogen's steps were added, which made it 14, but that came after these results had been seen, so the gain is no test. It grew the metal in just 2 of 12 more that had been set aside as poorer tests. It grew a conducting nitride in 2 of 10 that did, and only from 450 °C. Of 28 that gave an oxide, another nitride or nothing, it wrongly grew the conductor in 11 (4 with that crowding), and nothing in 14. With O₂ or O₃ as the only co-reactant, all 12 processes of Co, Cu, Ni and W really gave oxides, but it gave the metal in 7. It was off by a mean 122 K (23% of the absolute temperature; +89 K with its sign) in 11 lowest reported temperatures of growth, most of all on the nitrides, against 79 K for guessing their median. In 11 temperatures of decomposition, many only bounds and none on Cu or Ni, it was off by 264 K (51%; +264 K), or 135 K (26%; +84 K) with graphite, against 66 K. Those figures count as 650 °C the 2 that didn't grow below that, and the 7 that didn't decompose (1 with graphite).", "Against the tabulated enthalpies of 26 whole reactions of 12 precursors (halides, carbonyls and RuO₄), for each molecule of precursor, the mean absolute error was 1.57 eV (47% of the mean size) in rev-vdW-DF2, 1.59 (47%) in r²SCAN+rVV10, 1.94 (57%) in optB88-vdW and 1.76 (52%) in RPBE. Every one was too far uphill in every method, so the methods' spread doesn't show this error. VASP repeated three of them in all but RPBE, and was a further 0.05 to 0.36 eV uphill (2% to 13% of the error). In rev-vdW-DF2, 93 differences between them of over 0.3 eV (5.1 on average) were 15% off, and 95% had the right sign. So rev-vdW-DF2 missed our pass mark (0.5 eV and 15%). For 3 that burn two precursors' ligands, the mean absolute error was 5.53 eV (8.9% of the mean size) in rev-vdW-DF2, 4.46 (7.1%) in r²SCAN+rVV10, 5.67 (9.1%) in optB88-vdW and 4.88 (7.8%) in RPBE. So rev-vdW-DF2 missed our pass mark (the same).", "Against 15 barriers of small molecules on Ru, Rh, Ir and NiAl, derived from measurements (three are those of functionals that match molecular beams, one of them RPBE), the mean absolute error was 0.41 eV (46% of the mean size) in rev-vdW-DF2, 0.50 (55%) in r²SCAN+rVV10, 0.35 (39%) in optB88-vdW and 0.16 (18%) in RPBE. On average rev-vdW-DF2 put the 7 from the gas 0.56 eV (77%) too low, the 5 splittings on the surface 0.29 eV (31%) too low and the 3 recombinations 0.28 eV (22%) too high. In rev-vdW-DF2, 29 differences between them of over 0.2 eV (0.87 on average) were 58% off, and 86% had the right sign. So rev-vdW-DF2 missed our pass mark (0.2 eV and 25%, with differences under 50% off and 85% right in sign). RPBE met it. Trends between faces are barely tested. No measured case had a halogen, a precursor or a large ligand, or was on Mo or a silicide.", "Against 9 binding energies of H, O and small molecules on Ru, Rh and Ir, derived from measurements, the mean absolute error was 0.33 eV (29% of the mean size) in rev-vdW-DF2, 0.49 (43%) in r²SCAN+rVV10, 0.33 (29%) in optB88-vdW and 0.29 (25%) in RPBE. In rev-vdW-DF2, all of them were too strong. RPBE's error is mostly that of NH₃ and two alkanes, which it binds too weakly or not at all. In rev-vdW-DF2, 7 differences between them of over 0.2 eV (0.61 on average) were 25% off, and 100% had the right sign. So rev-vdW-DF2 missed our pass mark (0.2 eV and 25%, with differences under 50% off and 85% right in sign). Trends between faces are barely tested. No measured case had a halogen, a precursor or a large ligand, or was on Mo or a compound."], "this_network": {"fragments": 87, "steps": {"with a saddle": 125, "with no saddle on their lowest proposed path": 2, "with an estimated top": 4}, "layers": 18}, "how_steps_are_given": "Each functional's list is the reaction energy and the barrier (electronic, in eV), and log10 of the rate constant per second at 200, 300 and 400 °C. All are for the bare face, and count from reactants that lie apart, so crowding changes them. A rate is the constant times each reactant's coverage, and a landing's is for one site at its dose's pressure. The bonds and the prefactor are rev-vdW-DF2's, and the prefactor goes with the electronic barrier at 300 °C. The lists of fastest steps rank only scissions, chosen transfers and desorption, and not additions or most other reverse steps, which may be faster.", "cycle": {"simulation": "rev-vdW-DF2's at 475 °C", "outcome": "self-limited growth, off the film's composition, with solid SiC favoured", "its last cycle's balance for each Hf atom, to two figures, without traces but with side reactions, which an endless supply of gas can make huge": "Hf(N(CH3)2)3Cp(g) + 2 SiH4(g) → 0.98 HfSi2(s) + 2.1 C2H4(g) + 0.68 C2H2(g) + 2.9 HCN(g) + 4.2 H2(g) + 2.4 CH4(g)", "route": "One closed route along that cycle's net flows, for one unit of HfSi2. Others run beside it, so its net reaction needn't be the balance. On balance this route takes up no H2.", "net": {"reaction": "Hf(N(CH3)2)3Cp(g) + 2 SiH4(g) → HfSi2(s) + 4 C2H4(g) + 3 HCN(g) + 6 H2(g)", "electronic energy, and free energy at 200, 300 and 400 °C with each gas at 1 bar, in eV": {"rev-vdW-DF2": [7.83, 0.13, -1.26, -2.65], "r²SCAN+rVV10": [8.72, 1.03, -0.36, -1.76], "optB88-vdW": [7.98, 0.29, -1.1, -2.49], "RPBE": [6.32, -1.37, -2.76, -4.16]}, "agreement": "The functionals agree on the sign at 300 °C, where they differ by up to 2.40 eV, or 175% of its mean size."}, "doses": [{"dose": "Hf(N(CH3)2)3Cp", "sum": "Hf(N(CH3)2)3Cp(g) + Si* → HfSi(s) + 3 HCN(g) + 10 H2(g) + 4 C2*", "steps": [{"step": "Hf(N(CH3)2)3Cp(g) → Hf(N(CH3)2)3(Cp)*", "rev-vdW-DF2": [-1.62, 0.0, 3.6, 3.6, 3.5], "r²SCAN+rVV10": [-1.8, 0.0, 3.6, 3.6, 3.5], "optB88-vdW": [-1.76, 0.0, 3.6, 3.6, 3.5], "RPBE": [0.55, 0.55, -10.7, -9.4, -8.6]}, {"step": "Hf(N(CH3)2)3(Cp)* → Hf(N(CH3)2)3* + (Cp)*", "note": "Its top is the highest of several saddles.", "rev-vdW-DF2": [-1.59, 0.48, 7.8, 8.7, 9.3], "r²SCAN+rVV10": [-1.55, 0.48, 7.8, 8.7, 9.3], "optB88-vdW": [-1.5, 0.46, 8.0, 8.9, 9.5], "RPBE": [-1.31, 0.61, 6.4, 7.5, 8.3], "bonds_at_the_saddle": "Hf–C 2.45 Å", "log10_prefactor": 12.9}, {"step": "Hf(N(CH3)2)3* → Hf(N(CH3)2)2* + N(CH3)2*", "rev-vdW-DF2": [0.84, 1.38, -0.5, 2.0, 3.8], "r²SCAN+rVV10": [0.99, 1.57, -2.6, 0.3, 2.4], "optB88-vdW": [0.89, 1.34, -0.1, 2.4, 4.1], "RPBE": [0.78, 1.11, 2.3, 4.4, 5.8], "bonds_at_the_saddle": "Hf–N 3.79 Å", "log10_prefactor": 14.1}, {"step": "Hf(N(CH3)2)2* → Hf(CH3NCH2)(N(CH3)2)* + H*", "rev-vdW-DF2": [0.06, 0.65, 7.2, 8.2, 8.9], "r²SCAN+rVV10": [0.03, 0.69, 6.7, 7.8, 8.5], "optB88-vdW": [0.06, 0.69, 6.8, 7.8, 8.6], "RPBE": [0.14, 0.75, 6.1, 7.3, 8.1], "bonds_at_the_saddle": "C–H 1.56 Å", "log10_prefactor": 13.9}, {"step": "Hf(CH3NCH2)(N(CH3)2)* → Hf(N(CH3)2)* + CH3NCH2*", "rev-vdW-DF2": [1.18, 1.65, -3.5, -0.4, 1.8], "r²SCAN+rVV10": [1.4, 1.91, -6.2, -2.7, -0.2], "optB88-vdW": [1.33, 1.68, -3.8, -0.6, 1.6], "RPBE": [1.46, 1.46, -3.0, -0.3, 1.7], "bonds_at_the_saddle": "Hf–N 3.72 Å", "log10_prefactor": 14.1}, {"step": "(Cp)* → cyclo[CCHCHCHCH]* + H*", "rev-vdW-DF2": [0.02, 1.38, -0.3, 1.9, 3.5], "r²SCAN+rVV10": [-0.01, 1.49, -1.5, 0.9, 2.7], "optB88-vdW": [0.13, 1.5, -1.7, 0.8, 2.6], "RPBE": [0.35, 1.67, -3.5, -0.7, 1.3], "bonds_at_the_saddle": "C–H 1.59 Å", "log10_prefactor": 14.0}, {"step": "cyclo[CCHCHCHCH]* → CHCHCHCHC*", "rev-vdW-DF2": [0.33, 1.84, -5.3, -2.0, 0.4], "r²SCAN+rVV10": [0.29, 1.92, -6.0, -2.6, -0.2], "optB88-vdW": [0.33, 1.85, -5.3, -2.0, 0.3], "RPBE": [0.52, 1.93, -6.1, -2.7, -0.3], "bonds_at_the_saddle": "C–C 2.06 Å", "log10_prefactor": 14.2}, {"step": "CHCHCHCHC* → CHCHCHC* + CH*", "rev-vdW-DF2": [0.11, 1.11, 1.9, 3.9, 5.2], "r²SCAN+rVV10": [0.07, 1.13, 1.7, 3.7, 5.1], "optB88-vdW": [0.1, 1.11, 1.8, 3.8, 5.2], "RPBE": [0.13, 1.18, 1.1, 3.2, 4.7], "bonds_at_the_saddle": "C–C 2.24 Å", "log10_prefactor": 13.6}, {"step": "Hf(N(CH3)2)* → Hf(CH3NCH2)* + H*", "rev-vdW-DF2": [0.21, 0.85, 6.1, 7.5, 8.5], "r²SCAN+rVV10": [0.22, 0.9, 5.6, 7.1, 8.1], "optB88-vdW": [0.23, 0.85, 6.2, 7.6, 8.5], "RPBE": [0.03, 0.59, 8.9, 9.8, 10.5], "bonds_at_the_saddle": "C–H 1.64 Å", "log10_prefactor": 15.0}, {"step": "Hf(CH3NCH2)* → Hf* + CH3NCH2*", "rev-vdW-DF2": [1.04, 1.27, -1.5, 0.9, 2.5], "r²SCAN+rVV10": [1.3, 1.51, -4.0, -1.3, 0.7], "optB88-vdW": [1.11, 1.31, -2.0, 0.5, 2.2], "RPBE": [1.51, 1.75, -6.6, -3.4, -1.1], "bonds_at_the_saddle": "Hf–N 3.95 Å", "log10_prefactor": 12.0}, {"step": "CHCHCHC* → CHCHC* + CH*", "rev-vdW-DF2": [0.25, 1.31, -0.2, 2.1, 3.7], "r²SCAN+rVV10": [0.22, 1.42, -1.5, 1.1, 2.9], "optB88-vdW": [0.21, 1.28, 0.1, 2.4, 4.0], "RPBE": [0.33, 1.44, -1.6, 0.9, 2.8], "bonds_at_the_saddle": "C–C 2.10 Å", "log10_prefactor": 13.6}, {"step": "N(CH3)2* → CH3NCH2* + H*", "rev-vdW-DF2": [0.18, 0.87, 4.3, 5.6, 6.6], "r²SCAN+rVV10": [0.19, 0.95, 3.5, 5.0, 6.0], "optB88-vdW": [0.33, 0.95, 3.4, 4.9, 6.0], "RPBE": [0.66, 1.19, 0.9, 2.8, 4.2], "bonds_at_the_saddle": "C–H 1.74 Å", "log10_prefactor": 13.3}, {"step": "CH3NCH2* → CH3NCH* + H*", "times": "3", "rev-vdW-DF2": [0.09, 0.56, 8.5, 9.3, 9.9], "r²SCAN+rVV10": [0.09, 0.59, 8.2, 9.1, 9.7], "optB88-vdW": [0.06, 0.58, 8.2, 9.1, 9.8], "RPBE": [0.17, 0.65, 7.5, 8.6, 9.3], "bonds_at_the_saddle": "C–H 1.64 Å", "log10_prefactor": 14.3}, {"step": "CH3NCH* → CH3N* + CH*", "times": "3", "rev-vdW-DF2": [-0.93, 0.99, 3.5, 5.2, 6.5], "r²SCAN+rVV10": [-1.05, 1.03, 3.0, 4.9, 6.1], "optB88-vdW": [-0.97, 0.98, 3.5, 5.3, 6.5], "RPBE": [-0.9, 2.5, 4.4, 5.8], "bonds_at_the_saddle": "C–N 2.01 Å", "log10_prefactor": 13.9}, {"step": "CHCHC* → CHC* + CH*", "rev-vdW-DF2": [0.7, 1.68, -3.4, -0.3, 1.8], "r²SCAN+rVV10": [0.64, 1.76, -4.2, -1.1, 1.2], "optB88-vdW": [0.69, 1.66, -3.2, -0.2, 1.9], "RPBE": [0.67, 1.62, -2.7, 0.2, 2.2], "bonds_at_the_saddle": "C–C 2.09 Å", "log10_prefactor": 14.4}, {"step": "CH3N* → CH2N* + H*", "times": "3", "rev-vdW-DF2": [0.57, 0.92, 4.2, 5.7, 6.7], "r²SCAN+rVV10": [0.62, 0.99, 3.5, 5.0, 6.2], "optB88-vdW": [0.6, 0.99, 3.5, 5.0, 6.2], "RPBE": [0.74, 2.5, 4.3, 5.5], "bonds_at_the_saddle": "C–H 1.73 Å", "log10_prefactor": 13.7}, {"step": "CH2N* → HCN* + H*", "times": "3", "rev-vdW-DF2": [0.64, 1.17, 2.4, 4.4, 5.7], "r²SCAN+rVV10": [0.63, 1.28, 1.2, 3.4, 4.9], "optB88-vdW": [0.73, 1.21, 2.0, 4.0, 5.4], "RPBE": [0.77, 1.21, 2.0, 4.0, 5.4], "bonds_at_the_saddle": "C–H 1.55 Å", "log10_prefactor": 14.7}, {"step": "CHC* → C2* + H*", "rev-vdW-DF2": [0.2, 1.01, 3.7, 5.4, 6.6], "r²SCAN+rVV10": [0.22, 1.11, 2.7, 4.5, 5.9], "optB88-vdW": [0.2, 1.0, 3.8, 5.5, 6.7], "RPBE": [0.35, 1.17, 2.1, 4.0, 5.4], "bonds_at_the_saddle": "C–H 1.87 Å", "log10_prefactor": 14.3}, {"step": "HCN* → HCN(g)", "times": "3", "rev-vdW-DF2": [1.78, 1.78, -1.5, 1.7, 4.0], "r²SCAN+rVV10": [1.94, 1.94, -3.2, 0.4, 2.8], "optB88-vdW": [1.68, 1.68, -0.4, 2.6, 4.7], "RPBE": [0.96, 0.96, 7.3, 9.0, 10.2], "log10_prefactor": 17.4}, {"step": "CH* → C* + H*", "times": "6", "rev-vdW-DF2": [0.78, 1.69, -3.8, -0.9, 1.2], "r²SCAN+rVV10": [0.95, 1.84, -5.4, -2.1, 0.1], "optB88-vdW": [0.75, 1.73, -4.2, -1.2, 0.9], "RPBE": [1.01, 1.78, -4.7, -1.6, 0.6], "bonds_at_the_saddle": "C–H 1.79 Å", "log10_prefactor": 14.0}, {"step": "2 C* → C2*", "times": "3", "rev-vdW-DF2": [-0.84, 0.83, 4.7, 6.2, 7.3], "r²SCAN+rVV10": [0.84, 4.5, 6.1, 7.2], "optB88-vdW": [-0.7, 0.85, 4.5, 6.1, 7.1], "RPBE": [0.67, 6.4, 7.6, 8.4], "bonds_at_the_saddle": "C–C 2.42 Å", "log10_prefactor": 13.5}, {"step": "2 H* → H2*", "times": "10", "rev-vdW-DF2": [0.09, 0.67, 6.5, 7.7, 8.6], "r²SCAN+rVV10": [0.1, 0.71, 6.1, 7.4, 8.3], "optB88-vdW": [0.05, 0.66, 6.6, 7.8, 8.6], "RPBE": [-0.03, 0.62, 7.1, 8.2, 9.0], "bonds_at_the_saddle": "H–H 1.29 Å", "log10_prefactor": 13.6}, {"step": "H2* → H2(g)", "times": "10", "rev-vdW-DF2": [0.38, 0.38, 11.0, 11.6, 11.9], "r²SCAN+rVV10": [0.44, 0.44, 10.4, 11.1, 11.5], "optB88-vdW": [0.37, 0.37, 11.2, 11.7, 12.1], "RPBE": [0.18, 0.18, 13.0, 13.1, 13.1], "log10_prefactor": 14.9}, {"step": "Hf* → Hf(s)", "reaction_energy_eV": {"rev-vdW-DF2": -1.46, "r²SCAN+rVV10": -1.71, "optB88-vdW": -1.49, "RPBE": -1.51}}, {"step": "1/2 Hf(s) + Si* → 1/2 HfSi2(s)", "times": "2", "reaction_energy_eV": {"rev-vdW-DF2": -0.97, "r²SCAN+rVV10": -1.07, "optB88-vdW": -0.96, "RPBE": -0.96}}, {"step": "HfSi2(s) → HfSi(s) + Si*", "reaction_energy_eV": {"rev-vdW-DF2": 0.21, "r²SCAN+rVV10": 0.19, "optB88-vdW": 0.21, "RPBE": 0.19}}]}, {"dose": "SiH4", "sum": "HfSi(s) + 2 SiH4(g) → HfSi2(s) + 4 H2(g) + Si*", "steps": [{"step": "SiH4(g) → SiH4*", "times": "2", "rev-vdW-DF2": [-1.21, 0.0, 5.2, 5.1, 5.1], "r²SCAN+rVV10": [-1.31, 0.0, 5.2, 5.1, 5.1], "optB88-vdW": [-1.14, 0.0, 5.2, 5.1, 5.1], "RPBE": [-0.58, 0.0, 5.2, 5.1, 5.1]}, {"step": "SiH4* → SiH3* + H*", "times": "2", "rev-vdW-DF2": [-0.03, 0.19, 11.7, 11.9, 12.2], "r²SCAN+rVV10": [-0.05, 0.22, 11.4, 11.7, 12.0], "optB88-vdW": [0.04, 0.22, 11.4, 11.8, 12.0], "RPBE": [0.07, 0.23, 11.3, 11.7, 11.9], "bonds_at_the_saddle": "Si–H 1.89 Å", "log10_prefactor": 13.7}, {"step": "SiH3* → SiH2* + H*", "times": "2", "rev-vdW-DF2": [0.03, 0.23, 11.2, 11.6, 11.8], "r²SCAN+rVV10": [0.08, 0.27, 10.9, 11.3, 11.6], "optB88-vdW": [0.03, 0.26, 10.9, 11.3, 11.6], "RPBE": [0.07, 0.25, 11.0, 11.4, 11.6], "bonds_at_the_saddle": "Si–H 1.98 Å", "log10_prefactor": 13.6}, {"step": "SiH2* → SiH* + H*", "times": "2", "rev-vdW-DF2": [0.29, 0.57, 7.9, 8.9, 9.6], "r²SCAN+rVV10": [0.37, 0.62, 7.4, 8.5, 9.2], "optB88-vdW": [0.31, 0.6, 7.6, 8.6, 9.3], "RPBE": [0.38, 0.58, 7.8, 8.8, 9.5], "bonds_at_the_saddle": "Si–H 2.15 Å", "log10_prefactor": 13.9}, {"step": "SiH* → Si* + H*", "times": "2", "rev-vdW-DF2": [-0.11, 0.29, 10.8, 11.2, 11.5], "r²SCAN+rVV10": [-0.16, 0.29, 10.7, 11.1, 11.5], "optB88-vdW": [-0.02, 0.39, 9.7, 10.3, 10.8], "RPBE": [-0.07, 0.35, 10.1, 10.7, 11.1], "bonds_at_the_saddle": "Si–H 1.92 Å", "log10_prefactor": 13.7}, {"step": "HfSi(s) + Si* → HfSi2(s)", "reaction_energy_eV": {"rev-vdW-DF2": -0.21, "r²SCAN+rVV10": -0.19, "optB88-vdW": -0.21, "RPBE": -0.19}}, {"step": "2 H* → H2*", "times": "4", "values": "as above"}, {"step": "H2* → H2(g)", "times": "4", "values": "as above"}]}, {"dose": "H2", "sum": "8 H2(g) + 4 C2* → 4 C2H4(g)", "steps": [{"step": "H2(g) → H2*", "times": "8", "rev-vdW-DF2": [-0.38, 0.0, 5.8, 5.7, 5.7], "r²SCAN+rVV10": [-0.44, 0.0, 5.8, 5.7, 5.7], "optB88-vdW": [-0.37, 0.0, 5.8, 5.7, 5.7], "RPBE": [-0.18, 0.0, 5.5, 5.4, 5.4]}, {"step": "H2* → 2 H*", "times": "8", "rev-vdW-DF2": [-0.09, 0.58, 7.4, 8.3, 8.9], "r²SCAN+rVV10": [-0.1, 0.61, 7.2, 8.1, 8.7], "optB88-vdW": [-0.05, 0.62, 7.1, 8.0, 8.7], "RPBE": [0.03, 0.65, 6.7, 7.7, 8.4], "bonds_at_the_saddle": "H–H 1.29 Å", "log10_prefactor": 13.4}, {"step": "C2* + H* → CHC*", "times": "4", "rev-vdW-DF2": [-0.2, 0.82, 4.8, 6.3, 7.4], "r²SCAN+rVV10": [-0.22, 0.89, 4.1, 5.7, 6.9], "optB88-vdW": [-0.2, 0.8, 5.0, 6.5, 7.5], "RPBE": [-0.35, 0.82, 4.8, 6.3, 7.4], "bonds_at_the_saddle": "C–H 1.87 Å", "log10_prefactor": 13.5}, {"step": "CHC* + H* → CH2C*", "times": "4", "rev-vdW-DF2": [-0.57, 0.47, 8.1, 9.0, 9.6], "r²SCAN+rVV10": [-0.55, 0.57, 7.1, 8.2, 8.9], "optB88-vdW": [-0.65, 0.48, 8.1, 9.0, 9.6], "RPBE": [-0.74, 0.47, 8.2, 9.1, 9.7], "bonds_at_the_saddle": "C–H 1.67 Å", "log10_prefactor": 13.2}, {"step": "CH2C* + H* → CH2CH*", "times": "4", "rev-vdW-DF2": [-0.22, 0.62, 6.6, 7.7, 8.5], "r²SCAN+rVV10": [-0.26, 0.67, 6.1, 7.3, 8.2], "optB88-vdW": [-0.21, 0.65, 6.3, 7.5, 8.4], "RPBE": [-0.28, 0.61, 6.7, 7.8, 8.6], "bonds_at_the_saddle": "C–H 1.73 Å", "log10_prefactor": 13.2}, {"step": "CH2CH* + H* → C2H4*", "times": "4", "rev-vdW-DF2": [0.14, 0.88, 4.1, 5.8, 6.9], "r²SCAN+rVV10": [0.18, 0.95, 3.4, 5.1, 6.4], "optB88-vdW": [0.04, 0.87, 4.2, 5.8, 7.0], "RPBE": [-0.18, 0.83, 4.6, 6.2, 7.3], "bonds_at_the_saddle": "C–H 1.66 Å", "log10_prefactor": 13.5}, {"step": "C2H4* → C2H4(g)", "times": "4", "rev-vdW-DF2": [0.83, 0.83, 7.2, 8.6, 9.5], "r²SCAN+rVV10": [0.89, 0.89, 6.6, 8.1, 9.1], "optB88-vdW": [0.85, 0.85, 7.0, 8.4, 9.3], "RPBE": [0.27, 0.27, 13.0, 13.1, 13.1], "log10_prefactor": 15.9}]}]}, "competing_reactions": {"fastest_steps_of_each_reactant_and_ligand": {"Hf(N(CH3)2)3(Cp)*": [{"step": "Hf(N(CH3)2)3(Cp)* → Hf(N(CH3)2)3* + (Cp)*", "values": "as above"}, {"step": "Hf(N(CH3)2)3(Cp)* → Hf(N(CH3)2)2(Cp)* + N(CH3)2*", "note": "Its top is the highest of several saddles.", "rev-vdW-DF2": [-1.54, 0.35, 8.0, 8.7, 9.2], "r²SCAN+rVV10": [-1.56, 0.35, 8.0, 8.7, 9.2], "optB88-vdW": [-1.45, 0.37, 7.8, 8.5, 9.0], "RPBE": [-1.14, 0.63, 5.0, 6.2, 7.1], "bonds_at_the_saddle": "Hf–N 3.20 Å", "log10_prefactor": 11.8}, {"step": "Hf(N(CH3)2)3(Cp)* → Hf(cyclo[CCHCHCHCH])(N(CH3)2)3* + H*", "rev-vdW-DF2": [-1.24, 0.72, 6.7, 7.7, 8.5], "r²SCAN+rVV10": [-1.21, 0.78, 6.1, 7.3, 8.1], "optB88-vdW": [-1.05, 0.81, 5.7, 7.0, 7.8], "RPBE": [-0.39, 1.14, 2.2, 4.0, 5.3], "bonds_at_the_saddle": "C–H 1.50 Å", "log10_prefactor": 14.1}, {"step": "Hf(N(CH3)2)3(Cp)* → Hf(N(CH3)2)3Cp(g)", "rev-vdW-DF2": [1.62, 1.62, 4.2, 7.1, 9.1], "r²SCAN+rVV10": [1.8, 1.8, 2.3, 5.5, 7.7], "optB88-vdW": [1.76, 1.76, 2.7, 5.8, 8.0], "RPBE": [-0.55, 0.0, 13.0, 13.1, 13.1], "log10_prefactor": 21.3}], "SiH4*": [{"step": "SiH4* → SiH3* + H*", "values": "as above"}, {"step": "SiH4* → SiH4(g)", "rev-vdW-DF2": [1.21, 1.21, 3.8, 5.9, 7.4], "r²SCAN+rVV10": [1.31, 1.31, 2.8, 5.1, 6.7], "optB88-vdW": [1.14, 1.14, 4.6, 6.6, 8.0], "RPBE": [0.58, 0.58, 10.5, 11.5, 12.1], "log10_prefactor": 16.6}], "H2*": [{"step": "H2* → H2(g)", "values": "as above"}, {"step": "H2* → 2 H*", "values": "as above"}], "N(CH3)2*": [{"step": "N(CH3)2* → CH3NCH2* + H*", "values": "as above"}], "(Cp)*": [{"step": "(Cp)* → cyclo[CCHCHCHCH]* + H*", "values": "as above"}]}, "the_precursor_alone": {"about": "One dose and purge of the precursor on the clean face at 400 °C, in rev-vdW-DF2's simulation.", "gases_given_off_less_taken_up_per_nm2": {"H2(g)": 7.7, "Hf(N(CH3)2)3Cp(g)": -0.81, "HCN(g)": 0.13, "CH3NCH2(g)": 0.015, "HN(CH3)2(g)": 0.0057}, "left_on_each_nm2": {"C2*": 2.4, "N*": 2.3, "Hf(cyclo[CCHCHCHCH])*": 0.46, "CHCHC*": 0.41, "CHCHCHC*": 0.091}, "one_of_its_routes": "Hf(N(CH3)2)3Cp(g) → Hf(cyclo[CCHCHCHCH])* + 3 HCN(g) + 8 H2(g) + 3/2 C2*", "steps": [{"step": "Hf(N(CH3)2)3Cp(g) → Hf(N(CH3)2)3(Cp)*", "values": "as above"}, {"step": "Hf(N(CH3)2)3(Cp)* → Hf(N(CH3)2)2(Cp)* + N(CH3)2*", "values": "as above"}, {"step": "Hf(N(CH3)2)2(Cp)* → Hf(N(CH3)2)(Cp)* + N(CH3)2*", "rev-vdW-DF2": [0.41, 2.4, 4.4, 5.7], "r²SCAN+rVV10": [0.54, 1.22, 0.9, 3.2, 4.7], "optB88-vdW": [0.43, 1.05, 2.7, 4.6, 6.0], "RPBE": [0.01, 0.88, 4.5, 6.1, 7.2], "bonds_at_the_saddle": "Hf–N 3.20 Å", "log10_prefactor": 13.9}, {"step": "Hf(N(CH3)2)(Cp)* → Hf(Cp)* + N(CH3)2*", "rev-vdW-DF2": [1.02, 1.66, -4.0, -1.0, 1.2], "r²SCAN+rVV10": [1.18, 1.72, -4.7, -1.5, 0.7], "optB88-vdW": [1.02, 1.61, -3.4, -0.5, 1.6], "RPBE": [0.74, 1.42, -1.5, 1.1, 3.0], "bonds_at_the_saddle": "Hf–N 3.34 Å", "log10_prefactor": 13.6}, {"step": "Hf(Cp)* → Hf(cyclo[CCHCHCHCH])* + H*", "rev-vdW-DF2": [0.33, 0.95, 3.8, 5.4, 6.4], "r²SCAN+rVV10": [0.35, 1.0, 3.3, 4.9, 6.1], "optB88-vdW": [0.44, 1.0, 3.3, 4.9, 6.0], "RPBE": [0.77, 1.07, 2.6, 4.3, 5.5], "bonds_at_the_saddle": "C–H 1.63 Å", "log10_prefactor": 13.7}, {"step": "N(CH3)2* → CH3NCH2* + H*", "times": "3", "values": "as above"}, {"step": "CH3NCH2* → CH3NCH* + H*", "times": "3", "values": "as above"}, {"step": "CH3NCH* → CH3N* + CH*", "times": "3", "values": "as above"}, {"step": "CH3N* → CH2N* + H*", "times": "3", "values": "as above"}, {"step": "CH2N* → HCN* + H*", "times": "3", "values": "as above"}, {"step": "HCN* → HCN(g)", "times": "3", "values": "as above"}, {"step": "2 CH* → C2H2*", "times": "3/2", "rev-vdW-DF2": [-0.03, 1.25, -0.3, 2.0, 3.6], "r²SCAN+rVV10": [0.04, 1.36, -1.5, 1.1, 2.8], "optB88-vdW": [0.06, 1.3, -0.9, 1.5, 3.2], "RPBE": [0.01, 1.3, -0.9, 1.6, 3.3], "bonds_at_the_saddle": "C–C 2.31 Å", "log10_prefactor": 13.0}, {"step": "C2H2* → CHC* + H*", "times": "3/2", "rev-vdW-DF2": [0.55, 1.28, 1.8, 3.9, 5.4], "r²SCAN+rVV10": [0.55, 1.44, 0.1, 2.5, 4.2], "optB88-vdW": [0.54, 1.22, 2.5, 4.5, 5.9], "RPBE": [0.58, 1.33, 1.2, 3.4, 5.0], "bonds_at_the_saddle": "C–H 2.06 Å", "log10_prefactor": 15.2}, {"step": "CHC* → C2* + H*", "times": "3/2", "values": "as above"}, {"step": "2 H* → H2*", "times": "8", "values": "as above"}, {"step": "H2* → H2(g)", "times": "8", "values": "as above"}]}, "by_thermodynamics": {"about": "Each reactant's most favourable overall reaction by itself or with the film, whatever its rate, among the calculated solids and this network's gases, by rev-vdW-DF2's free energy at 300 °C.", "Hf(N(CH3)2)3Cp": {"reaction": "26 HfSi(s) + Hf(N(CH3)2)3Cp(g) → 13 HfSi2(s) + 11 HfC(s) + 3 HfN(s) + 23/2 H2(g)", "electronic energy, and free energy at 200, 300 and 400 °C with each gas at 1 bar, in eV": {"rev-vdW-DF2": [-9.25, -17.76, -18.91, -20.13], "r²SCAN+rVV10": [-8.19, -16.69, -17.85, -19.06], "optB88-vdW": [-10.23, -18.73, -19.89, -21.1], "RPBE": [-3.2, -11.7, -12.86, -14.07]}, "agreement": "The functionals agree on the sign at 300 °C, where they differ by up to 7.03 eV, or 40% of its mean size."}, "SiH4": {"reaction": "HfSi(s) + SiH4(g) → HfSi2(s) + 2 H2(g)", "electronic energy, and free energy at 200, 300 and 400 °C with each gas at 1 bar, in eV": {"rev-vdW-DF2": [-0.3, -0.83, -0.92, -1.03], "r²SCAN+rVV10": [-0.18, -0.71, -0.81, -0.91], "optB88-vdW": [-0.16, -0.69, -0.79, -0.89], "RPBE": [-0.02, -0.55, -0.64, -0.74]}, "agreement": "The functionals agree on the sign at 300 °C, where they differ by up to 0.28 eV, or 35% of its mean size."}, "H2": "none"}, "decomposition_in_the_gas": {"method": "Single points in Gaussian bases in our DFT code, on PBE0-D3(BJ) structures, for the single steps that a search with the learned potential OrbMol-v2 found likeliest. Saddles have transition-state theory's rates, and bonds that break without one a ceiling, from rejoining at every collision. The rates are for 10 Pa of the vapour in 100 Pa of N2, and are forward ones alone, so less is lost where the products rejoin. Surfaces, chains and routes of several steps aren't counted, and can be far faster. Against 5 measured rates of silanes' and aluminium alkyls' eliminations at high pressure, the rates were off by a mean factor of 18.1 in ωB97M-V, 19.8 in PBE0-D3(BJ) and 86.0 in r²SCAN-D4. As free-energy barriers, in ωB97M-V, 8 differences between them of over 0.2 eV (0.68 on average) were 29% off, and 100% had the right sign. So ωB97M-V missed our pass mark (tenfold, with differences under 50% off and 85% right in sign). No transition metal's rate was checked, nor the slowing at low pressure. These rates aren't in the simulation.", "Hf(N(CH3)2)3Cp": {"fastest_at_400_°C": "Hf(N(CH3)2)3Cp → Hf(CH3NCH2)(N(CH3)2)Cp + HN(CH3)2", "log10 of the calculated channels' forward rate per second at 200, 300 and 400 °C": {"ωB97M-V": [-5.3, -1.1, 1.3], "PBE0-D3(BJ)": [-4.9, -0.8, 2.1], "r²SCAN-D4": [-5.4, -1.2, 1.8], "ωB97M(2)": [-5.5, -1.2, 1.6]}}, "SiH4": {"fastest_at_400_°C": "SiH4 → SiH2 + H2", "doubts": ["This molecule is one of the check's. At 837 °C and high pressure, ωB97M-V's rate for single molecules is 7.4 times too slow."], "log10 of the calculated channels' forward rate per second at 200, 300 and 400 °C": {"ωB97M-V": [-13.9, -9.4, -6.3], "PBE0-D3(BJ)": [-14.8, -10.2, -6.9], "r²SCAN-D4": [-15.2, -10.5, -7.2], "ωB97M(2)": [-14.9, -10.2, -7.0], "CCSD(T)": [-14.4, -9.8, -6.7]}}, "H2": {"fastest_at_400_°C": "H2 → 2 H", "log10 of a ceiling on the calculated channels' forward rate per second at 200, 300 and 400 °C": {"ωB97M-V": [-39.8, -31.6, -25.8], "PBE0-D3(BJ)": [-38.0, -30.1, -24.5], "r²SCAN-D4": [-39.4, -31.3, -25.6], "ωB97M(2)": [-39.8, -31.6, -25.8], "CCSD(T)": [-40.2, -31.9, -26.1]}}}}, "simulated_growth": {"about": "Simulated every 25 °C. Growth is the metal's atoms a nm² in the last cycle, and counts from 0.15. It's unlimited, as in chemical vapour deposition, if it's over 30 or if a dose of the precursor by itself still deposits over a quarter as much after 200 to 1,900 s of it, on the shared steps, which lack any traps or routes that this cycle's add. That deposit may then still be changing, by tenfold or more. What one reactant deposits otherwise is named at about that share, and etching is a net loss of the metal. Such rates assume an endless supply of gas. Self-limited growth needn't be saturated, since the cycle may clear the residues that stop a reactant by itself. A window is where growth is self-limited, the metal's share of the deposit is within 9 at.% of the film's, the precursor doesn't go on depositing with its residues, and no foreign solid is named. One is named only if it's favoured at the end of every dose (in unlimited growth, of the precursor's), among the elements and the incomplete set of compounds, nearly all binary, that were calculated. The face also has to hold over one atom a nm² of each of its foreign elements, even if only in whole ligands, so a solid may be favoured within a window too. Of several, the one that gains most for each of its atoms is named, though another may be more stable. All four functionals put every checked deposition from a halide, a carbonyl or RuO4 too far uphill, by about half of its enthalpy's mean size, so a lack of growth, or etching, may be false even where they agree.", "doubt": "The precursor's carbon has no sink in the model's main runs, so any that stays shuts the face, and limits the growth by assumption. A lack of deposition by the precursor alone, or a window's upper end, is therefore no sign that it's stable. In the other limit, if its carbon can also become graphite with no barrier, which may be too easy, the precursor alone first goes on depositing at 575 °C in rev-vdW-DF2. Only bare C atoms and chains become graphite, so any other fragments can jam the face, and delay that by over 100 K.", "rev-vdW-DF2": {"outcomes": {"50 to 225 °C": "no growth of HfSi, with solid SiC favoured", "250 to 350 °C": "no growth of HfSi, with solid Si3N4 favoured", "375 to 450 °C": "no growth of HfSi, with solid SiC favoured", "475 to 500 °C": "self-limited growth, off the film's composition, with solid SiC favoured", "525 °C": "self-limited growth, off the film's composition, with solid Si3N4 favoured", "550 to 650 °C": "self-limited growth, off the film's composition"}, "°C": [100, 150, 200, 250, 300, 350, 400], "Hf in a cycle": [0, 0, 0, 0, 0, 0.0054, 0.034], "Si in a cycle": [0, 0, 0, 0, 0, 0.011, 0.068], "Hf from the precursor alone, with no sink for its carbon": [0, 0, 0, 0, 0, 0, 0], "Hf from the precursor alone, if its residues can form solids, and its carbon graphite, with no barrier": [0, 0, 0, 0, 0.0053, 0, 0], "C left in broken ligands by its first dose": [2.0, 2.3, 4.4, 5.0, 7.9, 9.9, 8.7], "at_400_°C_where_the_cycles_give_no_growth": {"left_on_each_nm2": {"Si*": 15, "N*": 4.9, "Hf(cyclo[CCHCHCHCH])*": 1.2}, "most_limiting_step": "Hf(N(CH3)2)3(Cp)* → Hf(N(CH3)2)3* + (Cp)*, in the dose and purge of Hf(N(CH3)2)3Cp. Its barrier on the bare face is 0.48 eV. Made ten times faster both ways, it raises the growth a few cycles later from 0.034 to 0.13, the most of 38 tried that pile up no residue. Over the last 20 of 200 more cycles the mean growth is 0.13 with that haste, and 0.035 without."}}, "r²SCAN+rVV10": {"outcomes": {"50 to 225 °C": "no growth of HfSi, with solid SiC favoured", "250 to 450 °C": "no growth of HfSi, with solid Si3N4 favoured", "475 to 500 °C": "no growth of HfSi, with solid SiC favoured", "525 to 550 °C": "no growth of HfSi, with solid Si3N4 favoured", "575 °C": "self-limited growth, off the film's composition, with solid Si3N4 favoured", "600 to 625 °C": "self-limited growth, off the film's composition, with solid SiC favoured", "650 °C": "self-limited growth, off the film's composition"}, "°C": [100, 150, 200, 250, 300, 350, 400], "Hf in a cycle": [0, 0, 0, 0, 0, 0, 0], "Si in a cycle": [0, 0, 0, 0, 0, 0, 0], "Hf from the precursor alone, with no sink for its carbon": [0, 0, 0, 0, 0, 0, 0], "Hf from the precursor alone, if its residues can form solids, and its carbon graphite, with no barrier": [0, 0, 0, 0, 0, 0, 0], "still_changing_in_the_last_cycle": "425 °C", "C left in broken ligands by its first dose": [0.89, 1.1, 1.7, 4.4, 6.5, 10, 10], "at_400_°C_where_the_cycles_give_no_growth": {"left_on_each_nm2": {"Si*": 15, "N*": 7.3, "Hf(cyclo[CCHCHCHCH])*": 2.0}, "most_limiting_step": "Hf(N(CH3)2)3(Cp)* → Hf(N(CH3)2)3* + (Cp)*, in the dose and purge of Hf(N(CH3)2)3Cp. Its barrier on the bare face is 0.48 eV. Made ten times faster both ways, it raises the growth a few cycles later from 0.00077 to 0.0014, the most of 41 tried that pile up no residue. Over the last 20 of 200 more cycles the mean growth is 0.0026 with that haste, and 0.00077 without."}}, "optB88-vdW": {"outcomes": {"50 to 250 °C": "no growth of HfSi, with solid SiC favoured", "275 to 300 °C": "no growth of HfSi, with solid Si3N4 favoured", "325 °C": "no growth of HfSi, with solid SiC favoured", "350 to 400 °C": "no growth of HfSi, with solid Si3N4 favoured", "425 to 450 °C": "self-limited growth, off the film's composition, with solid SiC favoured", "475 to 525 °C": "self-limited growth, off the film's composition, with solid Si3N4 favoured", "550 to 650 °C": "self-limited growth, off the film's composition"}, "°C": [100, 150, 200, 250, 300, 350, 400], "Hf in a cycle": [0, 0, 0, 0, 0, 0.02, 0.078], "Si in a cycle": [0, 0, 0, 0, 0, 0.041, 0.16], "Hf from the precursor alone, with no sink for its carbon": [0, 0, 0, 0, 0, 0, 0], "Hf from the precursor alone, if its residues can form solids, and its carbon graphite, with no barrier": [0, 0, 0, 0, 0, 0, 0], "still_changing_in_the_last_cycle": "375 to 400 °C", "earlier_cycles_that_did_grow_where_the_last_doesn't,_if_ten_or_more": {"400 °C": 19}, "C left in broken ligands by its first dose": [0.99, 1.0, 3.1, 4.7, 12, 13, 12], "at_400_°C_where_the_cycles_give_no_growth": {"left_on_each_nm2": {"Si*": 15, "N*": 12, "Hf(cyclo[CCHCHCHCH])*": 0.54}}}, "RPBE": {"outcomes": {"50 to 650 °C": "no growth of HfSi"}, "°C": [100, 150, 200, 250, 300, 350, 400], "Hf in a cycle": [0, 0, 0, 0, 0, 0, 0], "Si in a cycle": [0, 0, 0, 0, 0, 0, 0], "Hf from the precursor alone, with no sink for its carbon": [0, 0, 0, 0, 0, 0, 0], "Hf from the precursor alone, if its residues can form solids, and its carbon graphite, with no barrier": [0, 0, 0, 0, 0, 0, 0], "C left in broken ligands by its first dose": [0, 0, 0, 0, 0, 0, 0], "at_400_°C_where_the_cycles_give_no_growth": {"left_on_each_nm2": {"Si*": 15}}}, "rev-vdW-DF2, if every adsorbate crowds every other": {"50 to 75 °C": "no growth of HfSi, with solid SiC favoured", "100 to 200 °C": "no growth of HfSi, with solid C favoured", "225 to 275 °C": "no growth of HfSi, with solid Si3N4 favoured", "300 to 350 °C": "no growth of HfSi, with solid C favoured", "375 to 425 °C": "no growth of HfSi, with solid Si3N4 favoured", "450 °C": "no growth of HfSi, with solid SiC favoured", "475 to 650 °C": "no growth of HfSi"}}, "one_simulated_cycle": {"about": "Cycle 66 of rev-vdW-DF2's simulation at 475 °C, on each nm². Only the largest amounts are given.", "doses": [{"dose": "Hf(N(CH3)2)3Cp", "gases_given_off_less_taken_up": {"H2(g)": 3.1, "Hf(N(CH3)2)3Cp(g)": -0.29, "HCN(g)": 0.093, "CH3NCH2(g)": 0.0057}, "left_after_its_purge": {"Si*": 15, "N*": 3.7, "C2*": 1.3, "Hf(cyclo[CCHCHCHCH])*": 0.61}, "change_in_solids": {"HfSi(s)": 0.36, "HfSi2(s)": -0.18}}, {"dose": "SiH4", "gases_given_off_less_taken_up": {"H2(g)": 1.1, "SiH4(g)": -0.58, "HCN(g)": 0.024, "N2(g)": 0.0058}, "left_after_its_purge": {"Si*": 15, "N*": 3.6, "C2*": 1.3, "Hf(cyclo[CCHCHCHCH])*": 0.61}, "change_in_solids": {"HfSi2(s)": 0.48, "HfSi(s)": -0.44}}, {"dose": "H2", "gases_given_off_less_taken_up": {"H2(g)": -3.0, "HCN(g)": 0.73, "CH4(g)": 0.7, "C2H4(g)": 0.6, "C2H2(g)": 0.2, "CpH(g)": 0.0055}, "left_after_its_purge": {"Si*": 15, "N*": 2.9, "Hf(cyclo[CCHCHCHCH])*": 0.52}, "change_in_solids": {"HfSi(s)": 0.089}}]}, "simulated_window_up_to_400_°C": {"rev-vdW-DF2": "none", "r²SCAN+rVV10": "none", "optB88-vdW": "none", "RPBE": "none", "agreement": "No functional has one.", "rev-vdW-DF2, if every adsorbate crowds every other": "none"}}